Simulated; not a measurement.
{"formula": "Li4GaBr5", "space_group": "P3m1", "property": "refractive index and optical absorption", "method": {"name": "r²SCAN+rVV10 by independent particles, moved to HSE06's gap, without excitons, local fields, phonons or spin–orbit coupling", "program": "dft", "known_error": "In our tests on 54 crystals with direct gaps over 1.2 eV, it missed the refractive index measured below the gap by 3% on average, while Abbe numbers were about a quarter too high, and absorption near the edge was often only half the measured."}, "notes": ["The onsets share the error of HSE06's gap. In our tests on 31 oxides and halides of Zn, Cd, Ga, In, Ge, Sn or Sb, HSE06's gap was nearly always narrower than the measured one, by 0.55 eV on average.", "The remaining notes are on the crystal's structure and ground state.", "The gap of a halide in r²SCAN+rVV10 is typically 25 to 35% too narrow, by our tests."], "caution": "Some of these results are doubtful; see the notes after them.", "values": {"refractive_index_at_long_wavelengths": 1.79, "electronic_permittivity": 3.19, "refractive_index_at_589_nm": 1.84, "refractive_index_at_589_nm_by_polarisation": {"across c": 1.82, "along c": 1.87}, "birefringence_at_long_wavelengths": 0.041, "birefringence_at_589_nm": 0.045, "abbe_number": 21, "onset_of_direct_absorption_at_1_per_μm_eV": 3.74, "onset_above_band_gap_eV": 0.82, "onset_of_direct_absorption_at_10_per_μm_eV": 3.83, "direct_absorption_at_589_nm_per_μm": 0, "efficiency_of_an_ideal_solar_cell_0.5_μm_thick_by_direct_absorption_percent": 0.6}, "structure": {"cell": {"a": 4.129, "c": 36.328}, "sites": [["Li", "1a", 0, 0, 0], ["Li", "1a", 0, 0, 0.1813], ["Li", "1a", 0, 0, 0.3629], ["Li", "1a", 0, 0, 0.5441], ["Li", "1a", 0, 0, 0.772], ["Li", "1b", "1/3", "2/3", 0.0905], ["Li", "1b", "1/3", "2/3", 0.2721], ["Li", "1b", "1/3", "2/3", 0.4537], ["Ga", "1b", "1/3", "2/3", 0.6607], ["Ga", "1b", "1/3", "2/3", 0.8884], ["Br", "1a", 0, 0, 0.0699], ["Br", "1a", 0, 0, 0.2515], ["Br", "1a", 0, 0, 0.4331], ["Br", "1a", 0, 0, 0.6149], ["Br", "1a", 0, 0, 0.8426], ["Br", "1b", "1/3", "2/3", 0.1607], ["Br", "1b", "1/3", "2/3", 0.3423], ["Br", "1b", "1/3", "2/3", 0.5239], ["Br", "1b", "1/3", "2/3", 0.7502], ["Br", "1b", "1/3", "2/3", 0.9779]], "relaxed_in": "r²SCAN+rVV10", "starting_structure": "a calculated one from the Alexandria database"}, "ground_state": {"method": "r²SCAN+rVV10", "program": "dft", "energy_above_hull_meV_per_atom": 86, "magnetic_order": "none"}, "notes_on_the_results": {"notes": ["Every transition is moved up by 0.67 eV, which makes the least direct gap 3.16 eV, as in HSE06. The band gap in HSE06 is 2.92 eV, and without phonons nothing is absorbed between the two.", "The transition across r²SCAN+rVV10's least direct gap, at M, is forbidden or nearly so: its Kane energy 2|p|²/m is under 0.01 eV. The first transition at that point whose mean Kane energy is 1 eV or more lies 2.42 eV higher.", "Direct absorption that is under 1 per μm, but can still matter in a thick piece, begins at the least direct gap of 3.16 eV.", "The polarisations' onsets lie close together: their spread, from where one reaches 1 per μm to where all do, is 0.05 eV.", "Up to 10 eV, the mean ε₂, smoothed by 0.1 eV, has peaks of 1.0 at 3.9 eV, 3.8 at 5.9 eV and 4.7 at 8.8 eV.", "Sunlight (AM1.5G) offers 2.3 mA/cm² above the band gap of 2.92 eV, of which a film 500 nm thick on a mirror, with no reflection at its front, absorbs 0.3 by direct transitions. With only the radiative loss of a perfect absorber with that gap, a film's efficiency would be 0.6%.", "Spin–orbit coupling, which is left out, narrows the band gap by 0.07 eV, and may move the onsets by as much."]}, "run_times": {"this_property": ["HSE06 single point with band energies (20 atoms, 36 k-points, bands at 4 k-points): 2.0 min on 16 vCPUs (Intel Xeon).", "r²SCAN+rVV10 single point with independent-particle optics (20 atoms, 49 k-points, 156 bands, k·p interpolation between the k-points): 92 s on 4 vCPUs (Intel Xeon).", "r²SCAN+rVV10 single point with independent-particle optics (20 atoms, 49 k-points, 1 k-point for the optics, 36 empty bands): 75 s on 4 vCPUs (Intel Xeon).", "Together these used 44 vCPU-minutes."]}}